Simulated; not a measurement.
{"film": "amorphous GeS₂", "guest": "Tl", "charge": "0", "method": "Plane-wave PAW DFT in our DFT code, at Γ, in fixed periodic cells with one added atom of the guest. Many starts were proposed by a learned potential, and r²SCAN found every structure here, with a cutoff of 330 eV, coarse grids and a held total spin. Energies are single points at those structures, with a free spin and the program's search for lower electronic states, in r²SCAN, r²SCAN+rVV10 and PBEsol at 570 eV, and in HSE06 and DD-PBE0 at 510 eV. (The cutoffs are smooth, and the program's warnings quote their upper ends, 10% higher.) Another method may prefer another site, spin or path than r²SCAN's. DD-PBE0 is PBE0 with 1/ε∞ of exact exchange, here 0.23. A full shell with a wide gap was tested for a magnetic state only in r²SCAN. There is no spin–orbit coupling, and no thermal or zero-point term. A cell's highest filled and lowest empty Kohn–Sham levels are given where they lie at the guest, shifted for its images, which can put them outside the gap.", "cells": "The film is modelled by 6 periodic cells, with no surface, which were chosen from 10 for a low energy and a wide gap. First a learned NEP potential quenched them from the melt at a median rate of about 0.5 K/ps under 0.3 GPa, and the learned PET-MAD-S 1.6 annealed those. r²SCAN, in an earlier build of our DFT code, then aged each by keeping whichever of over 100 local disturbances lowered it, and r²SCAN+rVV10 relaxed it to zero stress. This record uses 2 of them. ", "check_against_measurements": "This film and charge haven't been checked. In the method's main check, which it missed, singly charged ions' barriers in SiO₂ and As₂Se₃ were about a quarter too low. Six looser comparisons were from 56% too low to 31% too high, and four disputed or doubtful measurements were missed by factors of 2 to 9.", "known_errors": "Cells' barriers scatter by a median 21% of their mean. A missed chain leaves a barrier too high, and a missed site too low. Searched twice as hard from another seed, 11 barriers under 2.8 eV moved by a mean of 7% (37% at worst). Higher ones are usually too high: 11 moved by a mean of 12% (39% at worst), mostly downwards. The RPA, at r²SCAN's structures, differed from 113 full shells' barriers by a mean of 4%, and VASP's r²SCAN from 14 barriers by 1%. In cells four times as large, 9 barriers at charge +1 moved by a mean of 1.4%, and 3 other saddles weren't found again. Real films have rarer and deeper traps, and other defects, than a few small cells do.", "film_alone": {"atoms_in_a_cell": {"Ge": 34, "S": 68}, "density_g_per_cm3": 2.77, "r²SCAN_permittivity_at_Γ_as_a_median_of_three_cells": {"static": 6.29, "optical": 4.33}, "flaws_summed_over_these_cells": {"Ge with 2 bonds": 3, "Ge with 3 bonds": 2}}, "definitions": "A cell's barrier is the highest top on the lowest chain of hops found that takes the guest from its lowest site to a site at least 10 Å away, and counts from the lowest site. The search, in r²SCAN, pulled the guest from the low sites in many directions, ran elastic bands between some of them, converged the saddles that mattered, and relaxed to both sides of each. The other methods were run only at the first site and r²SCAN's one or two highest tops, so they can miss their own highest. It's that atom's own barrier, with no field and no other defect. The charge is the whole cell's, and the barrier has no correction for its images. The film's strain energy is that of its atoms as they stand, with the guest taken away, over the untouched film. Its lasting change compares the last site with the first, each emptied and relaxed. Two of the film's atoms count as bonded up to 0.33 Å over their covalent radii's sum, unless both are Si, Ge, B or P and they share two or more N, O or C neighbours. A bond is listed as broken or made only if their distance also changes by over 0.5 Å, and a metal's contacts with metals, Si or Ge aren't listed.", "this_charge's_mean_energy_over_the_stablest_at_mid-gap_eV": {"r²SCAN": 0.0, "HSE06": 0.0}, "mean_barrier_eV": {"r²SCAN": 0.82, "r²SCAN+rVV10": 0.82, "PBEsol": 0.68, "HSE06": 0.82, "DD-PBE0": 0.83}, "methods_spread_percent_of_r²SCAN's": 18, "methods_agree_on_the_cells'_order": true, "rates": {"about": "log₁₀ of the rate a second of such a move, from each method's mean barrier, with an assumed prefactor of 10¹³ a second, no field, and the film and the charge unchanged. An error of 0.2 eV is 1.5 powers of ten at 400 °C.", "100 °C": {"r²SCAN": 1.9, "r²SCAN+rVV10": 1.9, "PBEsol": 3.8, "HSE06": 1.9, "DD-PBE0": 1.8, "r²SCAN's_slowest_and_fastest_cells": [0.7, 3.1]}, "400 °C": {"r²SCAN": 6.9, "r²SCAN+rVV10": 6.9, "PBEsol": 7.9, "HSE06": 6.9, "DD-PBE0": 6.8, "r²SCAN's_slowest_and_fastest_cells": [6.2, 7.5]}}, "by_cell": {"cell 1": {"search": "103 pulls and 11 bands met 50 sites and 12 converged saddles, in 4,502 force calls, of which the last 3,573 gained little or nothing.", "barrier_eV": {"r²SCAN": 0.91, "r²SCAN+rVV10": 0.92, "PBEsol": 0.73, "HSE06": 0.86, "DD-PBE0": 0.87}, "r²SCAN": {"lowest_site": {"film's_bonds_changed": {"broken": {"Ge–S": 1}}, "neighbours_Å": "S 3.10", "guest's_Bader_charge_e": 0.67, "cell's_moment_μB": 1.0, "guest's_Hirshfeld_moment_μB": 0.04, "film's_strain_energy_eV": 1.12, "atoms_within_3.6_Å_of_the_guest_xyz": "S 2.26 0.99 1.87; S 2.42 -1.93 -0.62; S -1.31 -0.55 2.92; S 1.43 0.83 -2.88; S -0.66 -2.20 -2.47"}, "highest_top": {"distance_from_the_lowest_site_Å": 6.6, "film's_bonds_changed_since_then": "none", "neighbours_Å": "S 3.00, S 3.08, Ge 3.09", "guest's_Bader_charge_e": 0.67, "cell's_moment_μB": 1.0, "guest's_Hirshfeld_moment_μB": 0.03, "film's_strain_energy_eV": 1.56, "atoms_within_3.6_Å_of_the_guest_xyz": "S -1.71 2.12 -1.26; S -1.11 -2.51 1.40; Ge -0.03 1.38 -2.76; S 2.71 -0.53 1.42; S 1.37 2.82 -1.39; S -1.31 0.47 3.27"}, "hops": [{"top_eV": 0.83, "neighbours_at_the_top_Å": "S 2.95, S 2.96, Ge 3.17", "next_site_eV": 0.33, "neighbours_there_Å": "S 2.98, S 3.03", "guest_moves_Å": 6.5, "film's_largest_move_Å": 0.5}, {"top_eV": 0.91, "neighbours_at_the_top_Å": "S 3.00, S 3.08, Ge 3.09", "next_site_eV": 0.26, "neighbours_there_Å": "Ge 3.21", "guest_moves_Å": 5.3, "film's_largest_move_Å": 0.4, "lesser_sites_passed": 1}, {"top_eV": 0.81, "top_is": "a site with next to no barrier beside it", "neighbours_at_the_top_Å": "S 2.94", "next_site_eV": 0.81, "neighbours_there_Å": "S 2.94", "guest_moves_Å": 3.3, "film's_largest_move_Å": 0.8}], "film's_bonds_changed_at_the_end": "none", "lasting_change_in_the_film_eV": -0.43}}, "cell 2": {"search": "154 pulls and 10 bands met 42 sites and 12 converged saddles, in 4,824 force calls, of which the last 3,885 gained little or nothing.", "barrier_eV": {"r²SCAN": 0.73, "r²SCAN+rVV10": 0.72, "PBEsol": 0.64, "HSE06": 0.79, "DD-PBE0": 0.8}, "r²SCAN": {"lowest_site": {"film's_bonds_changed": "none", "neighbours_Å": "none (the nearest is S at 3.11)", "guest's_Bader_charge_e": 0.73, "cell's_moment_μB": 1.0, "guest's_Hirshfeld_moment_μB": 0.01, "film's_strain_energy_eV": 0.56, "atoms_within_3.6_Å_of_the_guest_xyz": "S -3.11 -0.04 0.09; S -1.21 -2.10 -2.08; S -1.28 1.92 -2.31; S -1.31 -2.89 1.47; S 0.54 1.88 2.93"}, "highest_top": {"distance_from_the_lowest_site_Å": 9.1, "film's_bonds_changed_since_then": "none", "neighbours_Å": "S 3.01, S 3.02", "guest's_Bader_charge_e": 0.67, "cell's_moment_μB": 1.0, "film's_strain_energy_eV": 0.86, "atoms_within_3.6_Å_of_the_guest_xyz": "S 0.22 -2.50 -1.67; S 1.02 1.79 2.20; S -3.10 -0.27 0.02; S -1.36 2.15 -1.82; S 2.66 -1.11 1.37"}, "hops": [{"top_eV": 0.54, "neighbours_at_the_top_Å": "S 2.90, S 2.92, S 3.04", "next_site_eV": 0.34, "neighbours_there_Å": "S 2.96, S 3.07", "guest_moves_Å": 5.0, "film's_largest_move_Å": 0.7}, {"top_eV": 0.57, "neighbours_at_the_top_Å": "S 2.93, S 3.01, S 3.06", "next_site_eV": 0.24, "neighbours_there_Å": "S 2.96", "guest_moves_Å": 3.4, "film's_largest_move_Å": 0.7}, {"top_eV": 0.65, "neighbours_at_the_top_Å": "none (the nearest is S at 3.23)", "next_site_eV": 0.15, "neighbours_there_Å": "none (the nearest is S at 3.18)", "guest_moves_Å": 4.3, "film's_largest_move_Å": 0.4, "lesser_sites_passed": 1}, {"top_eV": 0.73, "neighbours_at_the_top_Å": "S 3.01, S 3.02", "next_site_eV": 0.45, "neighbours_there_Å": "S 3.04", "guest_moves_Å": 4.0, "film's_largest_move_Å": 1.4}], "film's_bonds_changed_at_the_end": "none", "lasting_change_in_the_film_eV": 0.37}}}, "doubts": ["Some of these results are doubtful; see the notes after them."], "notes_on_the_results": {"doubts": ["At the highest top in cell 1, in PBEsol, a hole lies in the film, or in a new bond between its anions.", "At the highest top in cell 1, in r²SCAN, r²SCAN+rVV10, HSE06 and DD-PBE0, much of the spin lies in the film, away from the guest.", "At the lowest site in cell 1, the guest binds to or undoes a flaw of the cell's own (Ge with 2 bonds), which may hold some of the charge, and may be rarer in a real film.", "At the lowest site in cell 2, in PBEsol, a hole lies in the film, or in a new bond between its anions.", "At the lowest site in cell 2, in r²SCAN, r²SCAN+rVV10, HSE06 and DD-PBE0, much of the spin lies in the film, away from the guest.", "At the highest top in cell 2, in r²SCAN, r²SCAN+rVV10 and PBEsol, a hole lies in the film, or in a new bond between its anions.", "At the highest top in cell 2, in HSE06 and DD-PBE0, much of the spin lies in the film, away from the guest.", "At the highest top in cell 2, the program questions the state or energy in r²SCAN, r²SCAN+rVV10 and PBEsol (unconfirmed_state)."]}, "run_times": ["further relaxations at one charge, in r²SCAN at the searches' cutoff, in our DFT code, 2 runs (103 atoms): 125 to 128 s each on one H100.", "a stretch of the search for hops, in r²SCAN at the searches' cutoff, in our DFT code, 2 runs (103 atoms): 1,044 to 1,143 s each on one H100.", "single points in r²SCAN, with the search for lower states, in our DFT code, 7 runs (102 to 103 atoms): 96 to 2,292 s each on 8 vCPUs (AMD EPYC 9755).", "single points in r²SCAN, then r²SCAN+rVV10, then PBEsol, with the search for lower states, in our DFT code, 6 runs (103 atoms): 653 to 1,103 s each on 8 vCPUs (AMD EPYC 9755).", "single points in HSE06, then DD-PBE0, with the search for lower states, in our DFT code, 6 runs (103 atoms): 34 to 55 s each on one H100.", "relaxations of the film with the guest taken out, in r²SCAN at the searches' cutoff, in our DFT code, 2 runs (102 atoms): 637 to 641 s each on 4 vCPUs (AMD EPYC 9755)."]}